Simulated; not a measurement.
{"formula": "Ba2CoO4", "space_group": "P2_1/c", "property": "magnetic ground state among collinear orders", "method": {"name": "r²SCAN+U (U = 2.3 eV on Co)", "program": "dft", "known_error": "On oxides and halides with a U in our tests, it told rightly whether a magnet has a net moment or is an antiferromagnet in 158 of 184, missed measured ordered moments by 0.3 μB on average, and gave an order to 10 of 11 that really have none. Its competing phases and elements may have used one too. Put on one zero, their energies agreed within 0.13 meV per atom in nine of ten, but about one magnetic run in fifty ended in another state."}, "notes": ["The moments are spins alone, and a site's is that within a sphere whose radius is about 0.4 of its atom's shortest bond.", "A label such as O1 counts that element's sites, in the structure's order.", "In our tests on oxides, the gap in r²SCAN with a U missed measured ones by 0.5 eV on average, and was about as often too wide as too narrow."], "caution": "Some of these results are doubtful; see the notes after them.", "values": {"magnetic_order": "antiferromagnetic", "kind_of_order_is_decided_in_this_method": true, "net_moment_μB_per_formula_unit": 0.0, "site_moments_μB": {"Co": [2.94, -2.94], "O1": [0.36, -0.36], "O2": [0.36, -0.36], "O3": [0.41, -0.41], "O4": [0.37, -0.37]}, "list_of_orders": [{"order": "the ground state's order (spins opposed in none of the Co–Co pairs at 4.75 Å, all at 4.93 Å and none at 5.18 Å)", "energy_meV_per_magnetic_atom": -9.1}, {"order": "spins opposed in none of the Co–Co pairs at 4.75 Å, all at 4.93 Å and all at 5.18 Å", "energy_meV_per_magnetic_atom": -8.6}, {"order": "spins opposed in all of the Co–Co pairs at 4.75 Å, none at 4.93 Å and half at 5.18 Å", "energy_meV_per_magnetic_atom": -8.0}, {"order": "spins opposed in all of the Co–Co pairs at 4.75 Å, none at 4.93 Å and none at 5.18 Å", "energy_meV_per_magnetic_atom": -7.7}, {"order": "parallel spins", "energy_meV_per_magnetic_atom": 0}]}, "structure": {"cell": {"a": 5.993, "b": 7.627, "c": 11.764, "beta": 117.89}, "sites": [["Ba", "4e", 0.0395, 0.0039, 0.3085], ["Ba", "4e", 0.3195, 0.1518, 0.0802], ["Co", "4e", 0.3369, 0.7233, 0.0813], ["O", "4e", 0.1382, 0.6729, 0.6379], ["O", "4e", 0.2348, 0.683, 0.4233], ["O", "4e", 0.2964, 0.0076, 0.5754], ["O", "4e", 0.3397, 0.2198, 0.821]], "relaxed_in": "r²SCAN+U (U = 2.3 eV on Co)", "starting_structure": "a calculated one from the Materials Project"}, "measured": ["The measured magnetic order is antiferromagnetic, in a noncollinear pattern, at 5 K, by neutron diffraction, on a single crystal (Zhang et al., arXiv:1903.02490, 2019).", "The measured ordered moment of its Co atoms is 2.69 μB, at 5 K, by neutron diffraction, on a single crystal (Zhang et al., arXiv:1903.02490, 2019).", "A real order can be non-collinear, or repeat over a longer distance than any of the few arrangements that are calculated.", "An ordered moment that is measured by neutrons includes the orbital part, and in an antiferromagnet is lowered by zero-point fluctuations of the spins, while a calculated one is the spin within a sphere."], "ground_state": {"method": "r²SCAN+U", "program": "dft", "energy_above_hull_meV_per_atom": 0}, "notes_on_the_results": {"notes": ["By their coarse meshes of k-points, the list's energies can be several meV off.", "Spins are parallel out to 4.75 Å, and opposed in all of the Co–Co pairs at 4.93 Å and in none at 5.18 Å. The spins form (100) layers 1.7 to 3.6 Å apart, two up and two down.", "This is the lowest state found from 14 collinear starts. The list's distances and energies, per Co, are from rougher runs with fewer k-points, on the structure relaxed from parallel spins. With the full k-points, and relaxed only where that promised a gain, this state lies 9.1 meV per Co below parallel spins. Relaxing this order promised next to no gain, so its structure is the one to which the parallel start relaxed. The list leaves out further states, from −7.1 up."]}}